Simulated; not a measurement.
{"formula": "C12H13CdNO6S2", "space_group": "P2_1", "property": "band gap under pressure", "method": {"name": "r²SCAN+rVV10, from cells of slightly less and more volume with the shape and atoms relaxed, at 0 K", "program": "dft", "known_error": "In our tests of r²SCAN on nine mostly stiff crystals without moments, the gap's dE/d ln V was on average 1.0 eV from the measured one and its dE/dP 7 meV per GPa, though a soft crystal's error per GPa can be many times that."}, "notes": ["Its molecules, chains or layers are only weakly bound to one another, so the modulus, and any slope per GPa, is rough.", "The remaining notes are on the crystal's structure and ground state.", "The gap in r²SCAN+rVV10 is typically 20 to 30% too narrow, by our tests."], "values": {"gap_slope_with_pressure_meV_per_GPa": -161, "gap_slope_with_log_volume_eV": 2.31, "least_direct_gap_slope_with_log_volume_eV": 2.31, "hydrostatic_bulk_modulus_GPa": 14.3}, "structure": {"cell": {"a": 8.479, "b": 5.992, "c": 14.307, "beta": 95.03}, "sites": [["N", "2a", 0.1631, 0.006, 0.1842], ["H", "2a", 0.0254, 0.047, 0.9101], ["H", "2a", 0.0277, 0.3222, 0.9548], ["H", "2a", 0.1039, 0.1814, 0.612], ["H", "2a", 0.1245, 0.2795, 0.4988], ["H", "2a", 0.1443, 0.6775, 0.232], ["H", "2a", 0.1653, 0.9035, 0.7774], ["H", "2a", 0.1998, 0.0136, 0.531], ["H", "2a", 0.2333, 0.5867, 0.6383], ["H", "2a", 0.2383, 0.084, 0.1431], ["H", "2a", 0.264, 0.6826, 0.3927], ["H", "2a", 0.3408, 0.0361, 0.7492], ["H", "2a", 0.4811, 0.0128, 0.5489], ["H", "2a", 0.4904, 0.7562, 0.6995], ["Cd", "2a", 0.408, 0.3987, 0.9508], ["C", "2a", 0.0154, 0.2224, 0.8908], ["C", "2a", 0.1425, 0.767, 0.1653], ["C", "2a", 0.1843, 0.183, 0.5563], ["C", "2a", 0.2598, 0.0175, 0.804], ["C", "2a", 0.2824, 0.6714, 0.1167], ["C", "2a", 0.3394, 0.2872, 0.5903], ["C", "2a", 0.3438, 0.499, 0.6319], ["C", "2a", 0.3524, 0.9144, 0.8891], ["C", "2a", 0.3731, 0.9792, 0.3427], ["C", "2a", 0.3738, 0.7704, 0.3853], ["C", "2a", 0.4823, 0.1758, 0.5819], ["C", "2a", 0.4863, 0.5945, 0.6659], ["O", "2a", 0.0682, 1.0012, 0.3432], ["O", "2a", 0.2114, 0.3319, 0.2862], ["O", "2a", 0.2499, 0.5219, 0.0558], ["O", "2a", 0.357, 0.0124, 0.9682], ["O", "2a", 0.423, 0.736, 0.8757], ["O", "2a", 0.4164, 0.748, 0.1424], ["S", "2a", 0.1787, 0.2912, 0.821], ["S", "2a", 0.1934, 0.0936, 0.2938]], "relaxed_in": "r²SCAN+rVV10", "starting_structure": "a measured one from the Crystallography Open Database"}, "ground_state": {"method": "r²SCAN+rVV10", "program": "dft", "energy_above_hull_meV_per_atom": 220, "band_gap_eV": 4.05, "magnetic_order": "none"}, "notes_on_the_results": {"notes": ["With 2% less and more volume (steps of 0.02 in ln V), and the shape and atoms relaxed, the pressure changes by +0.31 and −0.26 GPa, which is a bulk modulus of 14.3 GPa. Each 1% of volume changes a by 0.17%, b by 0.23% and c by 0.60%, and the angles too.", "The r²SCAN+rVV10 gap changes by −45 meV when squeezed and by +47 meV when stretched, so dE/d ln V is 2.31 eV and dE/dP is −161.2 meV per GPa.", "The gap stays direct, so the least direct gap has nearly the same slope.", "The remaining notes are on the crystal's structure and ground state.", "Its volume ends 5% smaller than in the measured structure from which it began. The calculation leaves out thermal and zero-point expansion."]}, "run_times": {"this_property": ["r²SCAN+rVV10 relaxation in a fixed cell, 7 runs (70 atoms, 60 k-points): from 33 s (1 step) to 3.6 min (10 steps) on 16 vCPUs (AMD EPYC), summing to 15 min.", "r²SCAN+rVV10 single point with band energies, 3 runs (70 atoms, 18 k-points): from 28 s (bands at 36 k-points) to 45 s (bands at 26 k-points) on 16 vCPUs, summing to 1.8 min.", "Together these used 4.4 vCPU-hours."]}}